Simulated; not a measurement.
{"formula": "TaMoO4", "space_group": "Cmmm", "property": "Raman spectrum", "method": {"name": "harmonic modes at Γ, from force constants by displacements in r²SCAN+U", "program": "The DFT code, with our own scripts for the modes and their symmetries", "known_error": "In our tests on 11 magnets with a gap, ten of them with a U, half of 62 measured Raman lines were met within 1.2%, and nine in ten within 3.8%."}, "notes": ["Only a few kinds of bond are examined in naming a mode's motion, so it may also stretch others.", "Scattering by magnons is left out.", "Wavevectors q are in the reciprocal axes of the conventional cell.", "The values leave out spin–orbit coupling.", "The remaining notes are on the crystal's structure and ground state.", "The gap in r²SCAN+U may be too narrow, but a U on Mo or W can also open a gap in a crystal that is really a metal.", "r²SCAN+U can choose the wrong magnetic order, or give one to a crystal that really has none."], "caution": "Some of these results are doubtful; see the notes after them.", "structure": {"cell": {"a": 6.749, "b": 6.831, "c": 3.122}, "sites": [["Ta", "2a", 0, 0, 0], ["Mo", "2c", 0.5, 0, 0.5], ["O", "4g", 0.2895, 0, 0], ["O", "4j", 0, 0.1863, 0.5]], "relaxed_in": "r²SCAN+U (U = 2.7 eV on Mo)", "starting_structure": "a calculated one from the Alexandria database"}, "values": {"lines_allowed_by_symmetry": 6, "strongest_line_cm-1": null, "strongest_line_percent_of_area": null, "strongest_line_efficiency_1e-9_per_cm_per_sr": null, "total_efficiency_1e-9_per_cm_per_sr": null, "lines": [{"frequency_cm-1": 132, "symmetry": "B1g", "kinetic_energy_and_motion": "O 100%"}, {"frequency_cm-1": 395, "symmetry": "B1g", "kinetic_energy_and_motion": "O 100%"}, {"frequency_cm-1": 476, "symmetry": "B2g", "kinetic_energy_and_motion": "O 100%"}, {"frequency_cm-1": 493, "symmetry": "B3g", "kinetic_energy_and_motion": "O 100%; stretches Ta–O"}, {"frequency_cm-1": 683, "symmetry": "Ag", "kinetic_energy_and_motion": "O 100%; stretches Ta–O"}, {"frequency_cm-1": 807, "symmetry": "Ag", "kinetic_energy_and_motion": "O 100%; stretches Ta–O"}], "optical_modes_by_where_symmetry_allows_them": {"Raman": "2Ag + 2B1g + B2g + B3g", "infrared": "3B1u + 3B2u + 3B3u"}}, "ground_state": {"method": "r²SCAN+U", "program": "dft", "energy_above_hull_meV_per_atom": 30, "magnetic_order": "antiferromagnetic"}, "notes_on_the_results": {"notes": ["The lines' areas aren't calculated. The DFT code gives a magnet's only in a GGA, and in PBEsol without a U this one has no gap, or almost none.", "The lowest frequency is too near zero to tell whether the crystal would distort, since for such a vibration a real one under 60 cm⁻¹ can't be told from an imaginary one.", "An imaginary mode, B1u at 49i cm⁻¹, isn't Raman-active, and so isn't among the lines.", "Its harmonic spectrum, by frozen waves, has a mode of 51i cm⁻¹ at the zone-boundary point q = (1, 0, 0), so the crystal may distort at 0 K, and all of this is for the undistorted structure.", "The remaining notes are on the crystal's structure and ground state.", "The crystal lies 30 meV per atom above another structure of this formula, one from our own calculations in space group P-42_1m.", "A U works against bonds between atoms of Mo or W, and favours moments in their place. In this crystal, atoms of Mo or W have moments, and their polyhedra share edges or faces. Not all such neighbours really bond. But if these do, their moments, their couplings and the gap may be false, and a form with shorter bonds may be more stable. An oxide may also seem much more stable than it is: of 36 with such moments, the U lowered the energy above the hull in 28, and by over 100 meV per atom in 11."]}, "run_times": {"this_property": ["r²SCAN+U finite-difference Γ-point phonons with their ground state (12 atoms, 150 k-points, spin-polarised): 2.2 min on 16 vCPUs (AMD EPYC).", "PBEsol single point (12 atoms, 72 k-points, spin-polarised): 7 s on 4 vCPUs (Intel Xeon).", "Together these used 36 vCPU-minutes."]}}